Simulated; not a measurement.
{"formula": "Ba2SrCaTe4", "space_group": "P2/m", "property": "Seebeck coefficient against doping and temperature", "of": {"carriers": "electrons"}, "method": {"name": "Boltzmann equation at a constant relaxation time, on HSE06's bands with spin–orbit coupling, as our own script fitted them to its levels and r²SCAN's", "program": "The DFT code and BoltzTraP2 26.3.1", "known_error": "In our only tests with gaps over 1 eV in r²SCAN, on three oxides and TiCoSb, whose gaps reach 2.2 eV, it fell short of all 14 measured coefficients, typically by a third."}, "notes": ["Each mass is that of one parabolic band with as many electrons and the same conductivity or Seebeck coefficient.", "The values without an axis are for grains of all orientations side by side. In so low a symmetry the axes are the conductivity's principal ones, which are found anew at each doping and temperature.", "While one sign of carrier conducts, the coefficient depends on how the relaxation time changes with energy, and not on its length. The second set of values has scattering in proportion to the density of states, which in doped crystals missed measurements by more, nearly always falling short, and sometimes had the wrong sign.", "The highest power factor is sought among the dopings of 10¹⁷ to 10²¹ per cm³ that give the coefficient the carriers' own sign, and leave the Fermi level within 0.5 eV of the gap.", "Doping only moves the Fermi level in the static crystal's bands, which is crude at 10²¹ per cm³. Phonon drag and polarons are left out, and whether the crystal can be so doped or so heated isn't calculated.", "The remaining notes are on the crystal's structure and ground state.", "The gap in r²SCAN+rVV10 is typically 20 to 30% too narrow, by our tests.", "With spin–orbit coupling a gap in r²SCAN+rVV10 is usually too narrow, so it needn't be nearer the real one than the gap without."], "values": {"net_doping_per_cm3": [1e+18, 1e+19, 1e+20, 1e+21], "seebeck_coefficient_microvolt_per_K": {"300 K": [-476, -284, -116, -30], "600 K": [-573, -376, -188, -59], "900 K": [-627, -430, -238, -85]}, "seebeck_coefficient_with_scattering_by_density_of_states_microvolt_per_K": {"300 K": [-398, -215, -81, -17], "600 K": [-512, -317, -143, -36], "900 K": [-571, -374, -188, -54]}, "seebeck_coefficient_by_axis_microvolt_per_K": {"best conducting": {"300 K": [-468, -276, -114, -31], "600 K": [-568, -371, -186, -60], "900 K": [-625, -427, -236, -85]}, "second": {"300 K": [-482, -288, -117, -29], "600 K": [-575, -378, -190, -59], "900 K": [-629, -432, -239, -86]}, "third": {"300 K": [-482, -288, -118, -30], "600 K": [-576, -378, -190, -58], "900 K": [-628, -430, -238, -84]}}, "conductivity_over_relaxation_time_1e18_per_ohm_m_s": {"300 K": [0.072, 0.72, 7.2, 66], "600 K": [0.072, 0.72, 7.1, 66], "900 K": [0.07, 0.7, 7.0, 66]}, "conductivity_over_relaxation_time_by_axis_1e18_per_ohm_m_s": {"best conducting": {"300 K": [0.08, 0.79, 7.6, 67], "600 K": [0.076, 0.75, 7.4, 67], "900 K": [0.073, 0.73, 7.2, 67]}, "second": {"300 K": [0.068, 0.69, 7.1, 65], "600 K": [0.07, 0.7, 7.0, 65], "900 K": [0.069, 0.69, 6.9, 65]}, "third": {"300 K": [0.068, 0.68, 7.1, 65], "600 K": [0.07, 0.7, 7.0, 65], "900 K": [0.069, 0.69, 6.9, 64]}}, "undoped_seebeck_coefficient_microvolt_per_K": {"900 K": -291}, "undoped_seebeck_coefficient_with_scattering_by_density_of_states_microvolt_per_K": {"900 K": -196}, "undoped_seebeck_coefficient_by_axis_microvolt_per_K": {"best conducting": {"900 K": -313}, "second": {"900 K": -278}, "third": {"900 K": -281}}, "undoped_conductivity_over_relaxation_time_1e18_per_ohm_m_s": {"900 K": 3.9e-05}, "undoped_conductivity_over_relaxation_time_by_axis_1e18_per_ohm_m_s": {"best conducting": {"900 K": 4e-05}, "second": {"900 K": 3.9e-05}, "third": {"900 K": 3.9e-05}}, "undoped_carriers_of_each_sign_per_cm3": {"900 K": 340000000000000.0}, "fermi_level_above_the_conduction_band_bottom_eV": {"300 K": [-0.06, 0.0, 0.09, 0.39], "600 K": [-0.2, -0.08, 0.07, 0.38], "900 K": [-0.35, -0.17, 0.02, 0.37]}, "conductivity_mass_in_electron_masses": {"300 K": [0.39, 0.39, 0.39, 0.43], "600 K": [0.39, 0.39, 0.4, 0.43], "900 K": [0.4, 0.4, 0.4, 0.43]}, "seebeck_mass_in_electron_masses": {"300 K": [0.88, 0.89, 0.93, 1.0], "600 K": [0.92, 0.93, 0.94, 1.0], "900 K": [0.94, 0.94, 0.95, 1.0]}, "highest_power_factor_over_relaxation_time_1e10_W_per_m_K2_s": {"300 K": 9.8, "600 K": 28, "900 K": 51}, "doping_at_that_power_factor_per_cm3": {"300 K": 9e+19, "600 K": 2e+20, "900 K": 5e+20}, "seebeck_coefficient_at_that_power_factor_microvolt_per_K": {"300 K": -126, "600 K": -130, "900 K": -127}, "gap_of_these_bands_eV": 1.94}, "structure": {"cell": {"a": 8.278, "b": 4.78, "c": 8.295, "beta": 109.43}, "sites": [["Ba", "1a", 0, 0, 0], ["Ba", "1e", 0.5, 0.5, 0], ["Sr", "1f", 0, 0.5, 0.5], ["Ca", "1g", 0.5, 0, 0.5], ["Te", "2m", 0.2498, 0, 0.7326], ["Te", "2n", 0.2625, 0.5, 0.2711]], "relaxed_in": "r²SCAN+rVV10", "starting_structure": "a calculated one from the Alexandria database"}, "ground_state": {"method": "r²SCAN+rVV10", "program": "dft", "energy_above_hull_meV_per_atom": 21, "magnetic_order": "none"}, "notes_on_the_results": {"notes": ["The bands are r²SCAN's, corrected by a fit to HSE06's own levels at 44 k-points. Near the edges the fit misses a point that is left out of it by about 2 meV, on average.", "The bands have a gap of 1.94 eV, against a gap of 1.64 eV in r²SCAN with spin–orbit coupling.", "Within 0.3 eV of their bottom, the conduction bands have minima at the zone-boundary point k = (0.5, 0.5, −0.5) (one valley), at Γ (one valley, 0.02 eV higher) and at the zone-boundary point k = (0.5, 0.5, −0.5) (one valley, 0.03 eV higher). Here k is in the reciprocal axes of the conventional cell. Valleys with a barrier of under 15 meV between them count as one. Where two bands cross, the interpolation can make the crossing look like a valley.", "The sums count the calculated bands' states within 1.2 eV of the band edges, with BoltzTraP2's limit on the Fermi function's argument (fd._FD_XMAX) set to 60. For the second set, our script finds the mean squared velocity at each energy in bins of 0.005 meV, on up to eight randomly shifted k-meshes.", "BoltzTraP2 interpolated the bands from 350 k-points that symmetry leaves distinct, and misses further points near the edges by about 1 meV. As a check, the sums were repeated with those further points in the interpolation, with other random shifts. That changes the given tables of Seebeck coefficients and conductivities by 1% or less, with a coefficient's size taken as at least 86 μV/K and at most 500.", "The undoped values hang on the gap, and the coefficient above all on the assumption that electrons and holes have the same relaxation time. At 900 K they hold only for a perfect crystal, since a real one's defects can outnumber so few carriers. At 300 and 600 K so few carriers cross the gap that they aren't given."]}, "run_times": {"this_property": ["r²SCAN single point, 2 runs (8 atoms): 7 s (32 k-points) and 13 s (120 k-points) on 4 vCPUs (AMD EPYC).", "r²SCAN single point with band energies (8 atoms, 32 k-points, bands at 88 k-points): 12 s on 16 vCPUs (AMD EPYC).", "r²SCAN single point with band energies (8 atoms, 32 k-points, bands at 20 k-points): 9 s on 4 vCPUs (AMD EPYC).", "r²SCAN+SOC single point with band energies, 6 runs (8 atoms, 32 k-points): from 14 s (bands at 8 k-points) to 56 s (bands at 99 k-points) on 16 vCPUs (Intel Xeon), summing to 3.6 min.", "Gaussian-process model of a hybrid's correction to the bands, 3 runs: 1 to 2 s each on 4 vCPUs (Intel Xeon), summing to 4 s.", "HSE06+SOC single point with band energies, 2 runs (8 atoms, 12 k-points, light settings): 2.4 min (bands at 16 k-points) and 3.5 min (bands at 20 k-points) on 16 vCPUs (Intel Xeon).", "BoltzTraP2, band interpolation and Boltzmann transport, 2 runs (8 atoms, 7 bands): 9 s (350 irreducible k-points) and 11 s (382 irreducible k-points) on 4 vCPUs (Intel Xeon).", "BoltzTraP2, band interpolation and search for valleys (8 atoms, 7 bands, 350 irreducible k-points): 2 s on 4 vCPUs (Intel Xeon).", "Together these used 2.7 vCPU-hours."]}}